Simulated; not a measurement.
{"formula": "MoMnIr6", "space_group": "P4/mmm", "property": "plasma frequency and Fermi velocity", "method": {"name": "r²SCAN", "program": "The DFT code and BoltzTraP2 26.3.1", "known_error": "In our tests on 28 metals, its plasma frequencies missed the measured ones by 13% in the median and were mostly too high, most of all in the magnets Fe and FeSn, at 1.7 and 2.6 times the measured."}, "notes": ["BoltzTraP2 interpolated the bands from 1125 irreducible k-points. The sums over the Fermi surface are at 300 K, without spin–orbit coupling. The plasma frequency is Drude's, unscreened. All electrons are taken to have one mean free path λ, which isn't calculated. Correlations that make electrons heavier are left out.", "These are the figures of the magnetic order that is given, and can change much with that order.", "The remaining notes are on the crystal's structure and ground state.", "r²SCAN can give a metal moments that are too large, or that the real one lacks, and can choose the wrong order."], "structure": {"cell": {"a": 5.439, "c": 3.845}, "sites": [["Mo", "1a", 0, 0, 0], ["Mn", "1c", 0.5, 0.5, 0], ["Ir", "2f", 0, 0.5, 0], ["Ir", "4k", 0.2479, 0.2479, 0.5]], "relaxed_in": "r²SCAN", "starting_structure": "a calculated one from the Alexandria database"}, "values": {"plasma_frequency_eV": 5.25, "rms_fermi_velocity_1e5_m_per_s": 5.02, "resistivity_times_mean_free_path_1e-16_ohm_m2": 10.0, "lowest_plasma_frequency_eV": 4.57, "highest_plasma_frequency_eV": 5.56, "resistivity_times_mean_free_path_along_best_axis_1e-16_ohm_m2": 9.07, "resistivity_times_mean_free_path_along_worst_axis_1e-16_ohm_m2": 12.6, "spin_polarisation_of_current_percent": 10}, "ground_state": {"method": "r²SCAN", "program": "dft", "energy_above_hull_meV_per_atom": 0, "magnetic_order": "ferromagnetic"}, "notes_on_the_results": {"notes": ["The plasma frequency is 5.56 eV in the ab plane and 4.57 along c, with a root mean square of 5.25.", "The resistivity times λ is 9.07 × 10⁻¹⁶ Ω m² in the ab plane and 12.6 along c, with a harmonic mean of 10.0.", "The mean plasma frequency is 3.90 eV for the majority spin and 3.52 eV for the minority spin, which add in squares. In these sums the two spins have 0.40 and 0.20 states per eV and atom, with root-mean-square velocities of 4.56 and 5.85 × 10⁵ m/s. With one relaxation time, the current's spin polarisation is 10%, in favour of the majority spin."]}, "run_times": {"this_property": ["r²SCAN single point with band energies, 9 runs (8 atoms, 896 k-points, spin-polarised): from 16 s (bands at 80 k-points) to 26 s (bands at 320 k-points) on 16 vCPUs (AMD EPYC), summing to 3.1 min.", "BoltzTraP2, band interpolation and Boltzmann transport, 4 runs (8 atoms, 19 bands): from 10 s (80 irreducible k-points) to 26 s (1,125 irreducible k-points) on 4 vCPUs (AMD EPYC), summing to 61 s.", "Together these used 54 vCPU-minutes."]}}